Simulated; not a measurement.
{"formula": "La2RuZn", "space_group": "P2_1/m", "property": "electric field gradients and quadrupole couplings", "method": {"name": "r²SCAN", "program": "dft", "known_error": "In our tests on 74 crystals, 83 quadrupole couplings of various elements lay typically 10% from the measured ones, and within 25% four times in five, though small ones can be far off."}, "notes": ["The gradients are for atoms at rest. Vzz is the tensor's principal value of largest size. A coupling is the size of eQVzz/h, for the isotope's tabulated quadrupole moment Q (Stone, IAEA, INDC(NDS)-0833, 2021). A site's number counts its element's sites in the structure's order."], "caution": "Some of these results are doubtful; see the notes after them.", "values": {"sites": {"La1": {"Vzz_1e21_V_per_m2": -5.78, "asymmetry": 0.8, "Vzz_axis": "at 78° to its shortest bond (to Ru)", "isotope": "139La", "quadrupole_coupling_size_MHz": 28.8, "highest_NQR_line_MHz": 5.75}, "La2": {"Vzz_1e21_V_per_m2": -4.4, "asymmetry": 0.07, "Vzz_axis": "at 52° to its shortest bond (to Ru)", "isotope": "139La", "quadrupole_coupling_size_MHz": 21.9, "highest_NQR_line_MHz": 4.69}, "Ru": {"Vzz_1e21_V_per_m2": -6.72, "asymmetry": 0.34, "isotope": "101Ru", "quadrupole_coupling_size_MHz": 74.8, "highest_NQR_line_MHz": 21.9}, "Zn": {"Vzz_1e21_V_per_m2": 3.94, "asymmetry": 0.27, "isotope": "67Zn", "quadrupole_coupling_size_MHz": 11.6, "highest_NQR_line_MHz": 3.44}}}, "structure": {"cell": {"a": 6.233, "b": 4.042, "c": 8.605, "beta": 110.4}, "sites": [["La", "2e", 0.1842, 0.25, 0.4071], ["La", "2e", 0.7288, 0.25, 0.9524], ["Ru", "2e", 0.1105, 0.25, 0.7784], ["Zn", "2e", 0.6472, 0.25, 0.284]], "relaxed_in": "r²SCAN", "starting_structure": "a calculated one from the Open Quantum Materials Database"}, "ground_state": {"method": "r²SCAN", "program": "dft", "energy_above_hull_meV_per_atom": 68, "magnetic_order": "none"}, "notes_on_the_results": {"notes": ["At Ru and Zn, a coarser mesh of k-points may change the gradient by up to a quarter, or by 0.04 × 10²¹ V/m² where it is small."]}, "run_times": {"this_property": ["r²SCAN single point with electric field gradients, 2 runs (8 atoms): 21 s (968 k-points) and 36 s (1,950 k-points) on 16 vCPUs (AMD EPYC)."]}}